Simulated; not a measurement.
{"formula": "Na2CuScF7", "space_group": "Pnma", "property": "effective masses", "method": {"name": "r²SCAN without spin–orbit coupling or phonons, as the bare bands' conductivity masses, averaged over each edge's carriers at 300 K", "program": "The DFT code and BoltzTraP2 26.3.1"}, "notes": ["A carrier's mass is the harmonic mean over directions.", "The distance to the next band is the least at one k-point, among the states within 0.1 eV of the edge.", "The moments are held in their order, which a real crystal may have lost at 300 K. Another order, even of nearly the same energy, can halve or double a heavy mass.", "Values are capped at 50 mₑ. A heavier mass is only rough, and the interpolation's noise can make it far too light.", "Coordinates of k are in the reciprocal axes of the conventional cell.", "The remaining notes are on the crystal's structure and ground state.", "r²SCAN can choose the wrong magnetic order, or give one to a crystal that really has none."], "caution": "Some of these results are doubtful; see the notes after them.", "structure": {"cell": {"a": 10.191, "b": 7.183, "c": 7.534}, "sites": [["Na", "4a", 0, 0, 0], ["Na", "4c", 0.2396, 0.25, 0.28], ["Cu", "4b", 0, 0, 0.5], ["Sc", "4c", 0.2226, 0.25, 0.7541], ["F", "4c", 0.0794, 0.25, 0.5128], ["F", "4c", 0.1439, 0.25, 0.0049], ["F", "4c", 0.344, 0.25, 0.5456], ["F", "8d", 0.1247, 0.0003, 0.7379], ["F", "8d", 0.1395, 0.5578, 0.3475]], "relaxed_in": "r²SCAN", "starting_structure": "a measured one from the Crystallography Open Database"}, "values": {"electron_mass_mₑ": 34, "electron_masses_by_direction_mₑ": {"along a": 22, "along c": 35, "along b": "over 50"}, "electron_density_of_states_mass_mₑ": 15, "effective_density_of_conduction_states_at_300_K_per_cm3": 1.4e+21, "conduction_bottom_at": "zone-boundary point k = (0, 0.5, 0)", "distance_to_the_next_conduction_band_of_its_spin_eV": 0.0, "hole_mass_mₑ": 23, "hole_masses_by_direction_mₑ": {"along b": 9.7, "along a": "over 50", "along c": "over 50"}, "hole_density_of_states_mass_mₑ": 14, "effective_density_of_valence_states_at_300_K_per_cm3": 1.3e+21, "valence_top_at": "Γ", "distance_to_the_next_valence_band_of_its_spin_eV": 0.0}, "ground_state": {"method": "r²SCAN", "program": "dft", "energy_above_hull_meV_per_atom": 13, "magnetic_order": "antiferromagnetic"}, "notes_on_the_results": {"notes": ["Electrons, whose edge lies at the zone-boundary point k = (0, 0.5, 0): 21.9 mₑ along a, 35.0 along c and 70 along b, with a harmonic mean of 33.8. Their density-of-states mass, with all bands and valleys, is 14.9 mₑ. At the edge's own wavevector, the next band of its spin lies 0.08 eV higher. Among the states within 0.1 eV of the edge, that vertical distance falls to zero.", "Holes, whose edge lies at Γ: 9.65 mₑ along b, 56 along a and 97 along c, with a harmonic mean of 22.7. Their density-of-states mass, with all bands and valleys, is 13.9 mₑ. At the edge's own wavevector, the next band of its spin lies 0.05 eV lower. Among the states within 0.1 eV of the edge, that vertical distance falls to zero.", "HSE06 puts the conduction bottom at Γ, so the electrons' masses may differ from these.", "The gap of these bands, 1.36 eV, is well under HSE06's, 4.71, but HSE06 can overstate the gaps of such compounds, so either may be the nearer.", "The remaining notes are on the crystal's structure and ground state.", "The crystal's relaxation moved far from the starting structure.", "Its volume ends 6% smaller than in the measured structure from which it began, which is beyond the usual error.", "Without a U, the gap in r²SCAN of a compound with moments on an open d shell can be several times too narrow."], "on_the_method": {"known_error": "We have no test on magnets or on bands as narrow as its electrons' and holes', whose masses depend strongly on the functional, and whose real carriers often hop as small polarons."}}, "run_times": {"this_property": ["r²SCAN single point with band energies, 6 runs (44 atoms, 72 k-points, spin-polarised): from 52 s (bands at 33 k-points) to 2.3 min (bands at 160 k-points) on 16 vCPUs (AMD EPYC), summing to 11 min.", "BoltzTraP2, band interpolation and Boltzmann transport (44 atoms, 8 bands, 144 irreducible k-points): 3 s on 4 vCPUs (AMD EPYC).", "Together these used 3.0 vCPU-hours."]}}